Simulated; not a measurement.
{"material": "amorphous SiO₂/largely crystalline HfO₂ with an oxide layer of 50% Lu and 50% Nd", "family": "dipole layers between amorphous silica and largely crystalline hafnia", "design": {"dopant": "Lu", "codopant": "Nd", "share": 50}, "added_cations_1e14_per_cm2": {"Lu": 3.63, "Nd": 3.63}, "method": "Learned potentials made this structure. NEP89 quenched the two films, and PET-MAD relaxed them, and then, with every mass set to 25 u, melted the middle of the stack at 5000 K, held it at 3200 K for 4.5 ps, cooled it to 1400 K in 9 ps and then to 100 K, and relaxed it. r²SCAN in our DFT code at 500 eV (PAW, Γ point, dipole correction) then relaxed it for up to 12 steps, towards 0.12 eV/Å. Atoms tagged 0 stayed where the potentials put them, and those tagged 2 moved as one body. The undoped stacks' and crystalline oxides' values were calculated beforehand in our DFT code, with the same PAW files. A threshold shift is the vacuum step of a blank, which is the same stack with a layer of HfO₂, less this stack's. The learned potential is poor for open 4f shells, so it melted La in place of Nd, and only the DFT relaxation tells the two apart. There Nd is trivalent, with its 4f electrons held in the core, so their levels are left out of the gap.", "check_against_measurements": "This method missed its check: for six elements, differences between mean shifts were 0.32 V off, where 0.25 was allowed and predicting no change gives 0.44. That supports a large change's direction, and not its size. The other quantities are unchecked. No measured shift was compared for Lu. No measured shift was compared for Nd.", "limits": "There is no silicon channel, gate metal or fixed charge, and the layer was put at the interface by hand. The potentials have no explicit long-range electrostatics. PET-MAD's energies favour large dipoles more than r²SCAN's do, so it probably exaggerates differences between layers. The slab's free faces can set its gap. The melt's height is fixed by an assumed volume for each oxide, which the added thickness mostly repeats.", "note": "This is one small glass. Its step scatters from glass to glass by 0.6 to 1.2 V, depending on the layer, so only the mean of many is a prediction. A state's shares are as our DFT code divides it among the atoms, and another division would give other shares.", "caution": "Some of these results are doubtful; see the notes after them.", "zero_of_the_shifts": "The blank only adds HfO₂ to HfO₂, which should shift nothing, yet its vacuum step lies 0.26 ± 0.05 V from that of the stack with no layer, for an unknown cause. So the zero of these shifts is unsure by about that much, and those from the blank were mostly more negative than the measured ones.", "threshold_shift_of_all_cells_V": {"mean": -0.295, "standard_error": 0.064, "cells": 128, "mean_from_the_stack_with_no_layer": -0.03}, "r2SCAN": {"vacuum_step_hafnia_less_silica_eV": -1.875, "slab_gap_eV": 3.225, "highest_filled_state_shares": {"Si": 0.04, "O": 0.92, "Hf": 0.0, "Nd": 0.0, "Lu": 0.04}, "lowest_empty_state_shares": {"Si": 0.0, "O": 0.41, "Hf": 0.58, "Nd": 0.0, "Lu": 0.01}, "threshold_shift_V": 0.249, "largest_force_left_eV_per_angstrom": 0.104, "dopants": {"Lu": {"effective_coordination_number": 4.88, "oxygen_bond_angstrom": 2.175, "share_of_its_oxygens_on_Si": 0.56, "share_of_its_oxygens_on_Hf": 0.61}, "Nd": {"effective_coordination_number": 6.02, "oxygen_bond_angstrom": 2.414, "share_of_its_oxygens_on_Si": 0.57, "share_of_its_oxygens_on_Hf": 0.67}}, "Si_O_Si_bridges": 38, "oxygens_on_one_Si": 19, "O_O_bonds": 0}, "structure_from_the_learned_potentials": {"cell_angstrom": [10.5, 10.5, 29.0], "elements": "Si Si O O Si O O Si O Si Si Si O O O O Si Si O O O O Si O O O O O Si O Si O O O O O Si O Si O Si O O O O O O O O O Si O Si Si Si Si O Si O O O O O Si Si O O O O O O Si O O O O O O Hf O O O O O Hf O O Hf O Hf O O Hf O O O Hf Hf O Hf Hf O O Hf O O O O Hf Hf O Hf Hf Hf O O O O Hf O O O O O O O Hf O Hf Hf O O Hf O O O O Hf Hf Hf O Hf O O O O O O Nd Lu O Lu O O Lu O Nd Nd O Nd O O O Lu", "tags": "10011110111001011101001010100101101010011100011111101000111000010011101011221221211222222111112112122221121222212121111222111111212221212121112211111111111111111111", "positions_angstrom": [[8.445, 4.592, 12.299], [10.06, 7.42, 6.161], [2.42, 7.739, 7.299], [3.761, 8.104, 9.621], [8.398, 6.195, 16.964], [0.343, 3.286, 9.271], [7.162, 8.438, 11.5], [6.4, 3.985, 6.707], [8.843, 4.14, 10.627], [2.835, 0.362, 11.86], [6.115, 10.446, 14.917], [7.18, 6.887, 5.854], [9.618, 8.591, 7.212], [4.008, 1.408, 11.923], [2.889, 2.609, 8.223], [0.507, 9.35, 9.407], [9.739, 2.651, 10.293], [7.385, 4.496, 9.516], [6.654, 5.325, 5.764], [7.228, 6.08, 9.913], [2.307, 5.9, 5.503], [6.117, 7.909, 5.124], [3.354, 5.713, 13.091], [0.992, 3.598, 6.697], [4.065, 4.196, 9.868], [8.722, 7.001, 5.295], [1.564, 7.424, 10.819], [6.251, 1.048, 8.271], [8.091, 9.01, 7.577], [3.699, 4.171, 12.81], [3.432, 8.661, 8.149], [1.98, 0.628, 10.49], [6.973, 6.26, 17.864], [0.709, 1.144, 8.145], [6.529, 3.359, 10.13], [4.889, 4.062, 7.277], [7.957, 7.146, 10.933], [2.571, 5.163, 7.978], [4.986, 8.916, 5.749], [1.725, 5.727, 13.199], [1.503, 0.065, 9.048], [0.048, 9.033, 12.092], [0.806, 8.001, 5.257], [0.138, 6.085, 6.922], [6.625, 2.439, 6.126], [7.18, 3.752, 12.806], [8.632, 1.659, 9.601], [2.867, 6.046, 17.87], [10.344, 2.117, 11.666], [9.409, 7.486, 10.299], [3.113, 7.864, 11.08], [2.778, 10.134, 8.142], [0.239, 8.354, 10.651], [1.266, 2.675, 8.032], [3.678, 4.028, 8.343], [6.469, 0.862, 6.646], [3.875, 6.729, 11.916], [7.01, 9.99, 12.049], [7.401, 0.827, 15.405], [7.447, 4.266, 7.906], [7.717, 10.283, 6.59], [4.834, 8.659, 7.355], [3.55, 8.438, 5.062], [7.336, 0.655, 9.434], [1.484, 5.181, 6.752], [7.299, 7.582, 7.34], [1.895, 0.546, 13.229], [7.92, 9.657, 9.048], [9.954, 9.557, 14.668], [5.354, 0.035, 5.721], [6.5, 0.418, 10.803], [2.321, 7.546, 5.684], [4.902, 7.76, 19.489], [9.574, 6.357, 18.089], [3.633, 4.392, 23.887], [6.078, 7.887, 23.934], [10.193, 9.848, 18.012], [6.398, 6.135, 22.122], [7.515, 0.887, 22.402], [1.781, 8.127, 14.8], [3.677, 6.132, 21.926], [2.535, 2.67, 18.216], [2.49, 7.958, 20.272], [8.932, 9.634, 21.925], [7.516, 4.386, 22.408], [8.886, 7.887, 23.883], [3.632, 0.888, 23.877], [2.267, 7.884, 22.404], [6.073, 0.882, 23.927], [10.218, 0.323, 13.174], [7.754, 0.845, 20.29], [8.606, 7.352, 15.883], [9.118, 2.648, 19.718], [10.241, 0.934, 20.039], [8.88, 0.889, 23.879], [7.558, 2.504, 18.305], [6.332, 4.091, 17.871], [10.18, 6.134, 23.511], [7.515, 9.731, 18.261], [2.267, 4.386, 22.408], [4.932, 9.632, 23.506], [6.397, 2.637, 22.12], [1.152, 9.635, 22.124], [2.725, 6.729, 15.875], [4.854, 10.06, 18.192], [6.077, 4.382, 23.938], [4.908, 4.564, 19.3], [8.926, 2.64, 21.926], [4.929, 6.133, 23.514], [2.263, 0.887, 22.407], [3.676, 2.643, 21.928], [3.789, 2.778, 19.8], [7.518, 7.884, 22.408], [3.833, 9.574, 19.882], [1.148, 6.134, 22.117], [10.118, 4.421, 19.806], [0.868, 5.834, 15.857], [8.235, 7.898, 20.244], [1.055, 0.929, 18.361], [8.884, 4.392, 23.884], [3.68, 9.632, 21.922], [1.146, 2.635, 22.117], [2.439, 0.665, 19.953], [2.273, 0.621, 16.696], [10.125, 1.916, 14.436], [10.301, 2.428, 17.98], [8.744, 5.937, 19.872], [4.992, 0.905, 20.339], [10.179, 9.634, 23.513], [3.592, 6.211, 19.73], [0.828, 7.882, 23.934], [0.823, 0.887, 23.936], [4.929, 2.635, 23.513], [2.547, 4.406, 20.302], [0.827, 4.383, 23.934], [5.03, 2.317, 18.203], [3.636, 7.886, 23.876], [8.994, 9.758, 19.716], [10.178, 2.635, 23.511], [6.292, 0.848, 18.837], [4.688, 0.692, 15.307], [3.766, 2.289, 16.469], [6.403, 9.633, 22.114], [8.926, 6.137, 21.926], [8.277, 4.622, 16.566], [3.815, 8.335, 16.425], [2.473, 3.371, 15.57], [4.0, 6.137, 14.519], [0.947, 4.52, 17.73], [4.948, 3.186, 11.448], [7.579, 4.372, 20.201], [8.666, 9.554, 16.285], [5.999, 10.091, 13.321], [6.48, 9.085, 15.716], [5.669, 8.216, 17.487], [8.246, 6.224, 12.258], [8.149, 2.961, 14.88], [1.355, 3.356, 13.511], [3.247, 9.272, 11.904], [10.398, 7.108, 14.027], [9.648, 4.467, 13.358], [8.362, 0.184, 12.526], [5.468, 3.616, 16.196], [2.854, 9.863, 15.158]]}, "structure_after_r2SCAN": {"cell_angstrom": [10.5, 10.5, 29.0], "elements": "Si Si O O Si O O Si O Si Si Si O O O O Si Si O O O O Si O O O O O Si O Si O O O O O Si O Si O Si O O O O O O O O O Si O Si Si Si Si O Si O O O O O Si Si O O O O O O Si O O O O O O Hf O O O O O Hf O O Hf O Hf O O Hf O O O Hf Hf O Hf Hf O O Hf O O O O Hf Hf O Hf Hf Hf O O O O Hf O O O O O O O Hf O Hf Hf O O Hf O O O O Hf Hf Hf O Hf O O O O O O Nd Lu O Lu O O Lu O Nd Nd O Nd O O O Lu", "tags": "10011110111001011101001010100101101010011100011111101000111000010011101011221221211222222111112112122221121222212121111222111111212221212121112211111111111111111111", "positions_angstrom": [[8.31, 4.526, 12.254], [10.06, 7.42, 6.161], [2.42, 7.739, 7.299], [3.729, 8.094, 9.625], [8.165, 5.91, 16.74], [0.317, 3.28, 9.265], [7.101, 8.361, 11.423], [6.4, 3.985, 6.707], [8.758, 4.072, 10.615], [2.759, 0.254, 11.849], [5.912, 10.251, 14.79], [7.18, 6.887, 5.854], [9.618, 8.591, 7.212], [3.986, 1.235, 11.931], [2.889, 2.609, 8.223], [0.455, 9.334, 9.366], [9.715, 2.616, 10.267], [7.302, 4.401, 9.511], [6.654, 5.325, 5.764], [7.09, 5.966, 9.951], [2.307, 5.9, 5.503], [6.117, 7.909, 5.124], [3.094, 5.509, 12.929], [0.992, 3.598, 6.697], [4.076, 4.196, 9.862], [8.722, 7.001, 5.295], [1.456, 7.328, 10.667], [6.251, 1.048, 8.271], [8.091, 9.01, 7.577], [3.38, 3.952, 12.637], [3.432, 8.661, 8.149], [1.934, 0.581, 10.48], [6.765, 6.006, 17.677], [0.709, 1.144, 8.145], [6.477, 3.203, 10.052], [4.889, 4.062, 7.277], [7.891, 7.069, 10.861], [2.571, 5.163, 7.978], [4.986, 8.916, 5.749], [1.465, 5.558, 13.036], [1.475, 0.035, 9.028], [-0.11, 8.883, 11.996], [0.806, 8.001, 5.257], [0.138, 6.085, 6.922], [6.625, 2.439, 6.126], [6.997, 3.722, 12.712], [8.634, 1.616, 9.57], [2.594, 5.75, 17.711], [10.29, 2.064, 11.644], [9.302, 7.403, 10.137], [2.985, 7.763, 11.022], [2.778, 10.134, 8.142], [0.136, 8.264, 10.535], [1.266, 2.675, 8.032], [3.678, 4.028, 8.343], [6.469, 0.862, 6.646], [3.682, 6.567, 11.833], [6.916, 9.903, 11.973], [7.183, 0.634, 15.309], [7.447, 4.266, 7.906], [7.717, 10.283, 6.59], [4.834, 8.659, 7.355], [3.55, 8.438, 5.062], [7.323, 0.643, 9.421], [1.484, 5.181, 6.752], [7.299, 7.582, 7.34], [1.77, 0.458, 13.182], [7.913, 9.646, 9.047], [9.799, 9.321, 14.564], [5.354, 0.035, 5.721], [6.442, 0.374, 10.755], [2.321, 7.546, 5.684], [4.672, 7.5, 19.306], [9.352, 6.012, 17.858], [3.391, 4.136, 23.681], [5.837, 7.63, 23.728], [9.958, 9.595, 17.83], [6.156, 5.878, 21.916], [7.273, 0.63, 22.196], [1.594, 7.869, 14.645], [3.436, 5.875, 21.72], [2.286, 2.422, 18.054], [2.249, 7.7, 20.07], [8.69, 9.378, 21.719], [7.274, 4.129, 22.202], [8.644, 7.63, 23.677], [3.39, 0.631, 23.671], [2.025, 7.627, 22.198], [5.832, 0.626, 23.721], [10.108, 0.141, 13.136], [7.51, 0.596, 20.089], [8.385, 7.099, 15.692], [8.88, 2.408, 19.51], [9.997, 0.696, 19.849], [8.638, 0.632, 23.673], [7.317, 2.259, 18.104], [6.088, 3.824, 17.634], [9.938, 5.878, 23.305], [7.276, 9.468, 18.079], [2.025, 4.129, 22.202], [4.69, 9.376, 23.3], [6.155, 2.38, 21.914], [0.91, 9.379, 21.918], [2.473, 6.439, 15.722], [4.62, 9.805, 18.006], [5.836, 4.125, 23.732], [4.679, 4.311, 19.098], [8.684, 2.383, 21.72], [4.687, 5.876, 23.308], [2.022, 0.63, 22.201], [3.435, 2.386, 21.722], [3.562, 2.551, 19.603], [7.276, 7.628, 22.202], [3.58, 9.327, 19.679], [0.906, 5.877, 21.911], [9.882, 4.173, 19.622], [0.604, 5.59, 15.708], [8.011, 7.644, 20.038], [0.807, 0.694, 18.173], [8.642, 4.136, 23.678], [3.438, 9.376, 21.716], [0.905, 2.378, 21.911], [2.18, 0.384, 19.762], [2.044, 0.362, 16.535], [9.951, 1.722, 14.38], [10.073, 2.204, 17.794], [8.495, 5.68, 19.654], [4.758, 0.656, 20.146], [9.937, 9.377, 23.307], [3.371, 5.953, 19.537], [0.587, 7.626, 23.728], [0.581, 0.63, 23.73], [4.687, 2.378, 23.307], [2.312, 4.156, 20.106], [0.585, 4.126, 23.728], [4.79, 2.066, 18.0], [3.394, 7.629, 23.67], [8.752, 9.512, 19.517], [9.936, 2.379, 23.305], [6.05, 0.6, 18.639], [4.474, 0.457, 15.173], [3.501, 2.052, 16.301], [6.161, 9.377, 21.908], [8.684, 5.88, 21.72], [7.961, 4.355, 16.299], [3.586, 8.03, 16.307], [2.2, 3.189, 15.487], [3.752, 5.858, 14.372], [0.724, 4.271, 17.585], [4.883, 3.062, 11.419], [7.343, 4.119, 20.002], [8.44, 9.312, 16.12], [5.852, 9.932, 13.193], [6.256, 8.864, 15.545], [5.455, 7.959, 17.313], [8.257, 6.174, 12.204], [7.963, 2.718, 14.67], [1.126, 3.22, 13.438], [3.069, 9.134, 11.925], [10.192, 6.9, 13.943], [9.448, 4.3, 13.356], [8.234, 0.124, 12.517], [5.188, 3.364, 15.987], [2.678, 9.582, 15.023]]}, "notes_on_the_results": {"known_limit": "Where our DFT code holds a lanthanide's 4f shell in the core, it uses pslibrary's PAW files with an added f projector. That projector was set by agreement with VASP, so a repeat in VASP isn't wholly independent. "}, "run_times": ["melt and quench of 2 cells with the learned potential PET-MAD, 64 runs (164 atoms): 2,451 to 6,297 s each on 4 vCPUs (AMD EPYC, Intel Xeon).", "r²SCAN relaxation in our DFT code, 128 runs (164 atoms): 128 to 1,250 s each on 16 vCPUs (AMD EPYC, Intel Xeon).", "HSE06 single point in our DFT code, 4 runs (164 atoms): 422 to 1,020 s each on 16 vCPUs (AMD EPYC, Intel Xeon)."]}